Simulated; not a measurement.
{"formula": "Y6Ru5In", "space_group": "Cmmm", "property": "Bader charges", "method": {"name": "r²SCAN, with Bader's analysis of the density", "program": "our DFT code", "known_error": "In our tests on over 100 crystals, our DFT code's and VASP's mean charges of an element differed by 0.01 e in the median, and by about 0.3 e at most, in perchlorates, where our DFT code's match a calculation with all the electrons."}, "notes": ["Sites are numbered by element in the order of the structure's list, and are given only where an element's atoms differ by 0.05 e or more.", "A Bader charge is not an oxidation state: in a salt it's usually smaller, and in an alloy it also counts how the atoms share the space.", "Our own script averages the atoms' charges, and gives any maximum of the density on a bond between two like atoms of a non-metal or metalloid to those atoms.", "Electrons between the atoms, as in an electride, count as an atom's unless the density has a maximum there."], "values": {"mean_charges_e": {"Y": 1.51, "Ru": -1.63, "In": -0.93}, "charges_of_unlike_sites_e": {"Ru1": -1.66, "Ru2": -1.62, "Ru3": -1.61}, "mean_basin_volumes_Å3": {"Y": 14.8, "Ru": 26.2, "In": 26.3}}, "structure": {"cell": {"a": 4.867, "b": 14.614, "c": 6.929}, "sites": [["Y", "4k", 0, 0, 0.232], ["Y", "8n", 0, 0.3269, 0.244], ["Ru", "2b", 0.5, 0, 0], ["Ru", "4i", 0, 0.1665, 0], ["Ru", "4j", 0, 0.163, 0.5], ["In", "2c", 0.5, 0, 0.5]], "relaxed_in": "r²SCAN", "starting_structure": "a calculated one from the Alexandria database"}, "ground_state": {"method": "r²SCAN", "program": "our DFT code", "energy_above_hull_meV_per_atom": 31, "magnetic_order": "none"}, "run_times": {"this_property": ["Our DFT code, r²SCAN single point with Bader charges (12 atoms, 360 k-points): 15 s on 16 vCPUs (AMD EPYC)."]}}